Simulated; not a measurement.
{"step": "cyclo[CH(O)CHCHCHCHCH]* → cyclo[CCHCH(O)CHCHCH]* + H*", "face": "Ru(10-15)", "about": "Part of a network of reactions for the thermal atomic layer deposition of Ru on itself. The slab was cut from the crystal at rev-vdW-DF2's lattice (a = 2.711, c = 4.276 Å), and is 7.2 Å thick, with its lowest 50% of atoms held. It has narrow (0001) terraces, between steps of both close-packed sorts. In rev-vdW-DF2's tests of this slab with Cl, CO and an adatom, a finer k-mesh than the energies' moved an energy of adsorption by up to 0.01 eV (0.6%), a wider cell (where the site was the same) by 0.01 eV (0.6%), and more held layers by 0.13 eV (7.0%), where the percentages are of those energies' mean size.", "method": "Plane-wave PAW DFT in our DFT code. rev-vdW-DF2 made the structures and vibrations, from starts that learned potentials proposed, and r²SCAN+rVV10, optB88-vdW and RPBE are single points on those structures. optB88-vdW is close kin to rev-vdW-DF2, so their agreement shows little, and RPBE has no dispersion, so it binds large fragments too weakly. A star marks what is adsorbed. Each fragment is alone in its cell on a clean face, where a film that grows is crowded and rough. Energies are electronic, with no zero-point energy unless they say so. The slab is Ru80, with its lowest 40 atoms held, in a cell of 1.35 nm² by 25 Å, with a dipole correction. Its k-mesh is 2×2 shifted for structures and 3×3 for energies, which are extrapolated from a Gaussian smearing of 0.2 eV. Each energy had a search for lower electronic states. rev-vdW-DF2's also tested for a magnet, and the other methods have spin only where it found one. Wavenumbers are with the slab held still, so by the reduced mass the stretch of a bond to one of its atoms is too low, by up to about half where that atom is much the lighter. Reactants and products are each at their lowest found, and apart, from runs that aren't among those timed here. Atoms count as bonded within 1.22 times the sum of their covalent radii plus 0.1 Å, and hollows of different stacking aren't told apart.", "search": "The learned potential PET-MAD began 18 scans and 40 guesses with the bonds half made, and refined the lowest, which it also tried at 24 other places. Another learned potential climbed from 32 copies of the lowest tops. DFT tried 4 of the lowest paths, and a lower one may exist. Moves between sites and conformers are taken to be faster than the step. One calculator jumped between all these structures, which is the likely cause of any warning on its trajectory's energy.", "known_errors": ["Against 15 barriers of small molecules on Ru, Rh, Ir and NiAl, derived from measurements (three are those of functionals that match molecular beams, one of them RPBE), the mean absolute error was 0.41 eV (46% of the mean size) in rev-vdW-DF2, 0.50 (55%) in r²SCAN+rVV10, 0.35 (39%) in optB88-vdW and 0.16 (18%) in RPBE. On average rev-vdW-DF2 put the 7 from the gas 0.56 eV (77%) too low, the 5 splittings on the surface 0.29 eV (31%) too low and the 3 recombinations 0.28 eV (22%) too high. In rev-vdW-DF2, 29 differences between them of over 0.2 eV (0.87 on average) were 58% off, and 86% had the right sign. So rev-vdW-DF2 missed our pass mark (0.2 eV and 25%, with differences under 50% off and 85% right in sign). RPBE met it. Trends between faces are barely tested. No measured case had a halogen, a precursor or a large ligand, or was on Mo or a silicide.", "A random 162 steps were searched again on PET-MAD alone, about three times as hard and from another seed. In rev-vdW-DF2 its top was over 0.1 eV lower (about 14% of a typical barrier) in 24, and that much higher in 11. Only 10 of the lower ones were converged saddles that lead to the products, and those were at most 0.5 eV lower.", "As a test of the program alone, VASP made r²SCAN+rVV10 single points on the same structures for 1099 steps of smaller fragments without spin. Its barriers differed from our DFT code's by a mean 0.004 eV (0.6% of their mean size), and by at most 0.03."], "outcome": "The top is a saddle that was converged on DFT's forces, with a negative curvature along its mode. DFT relaxations from its two sides gave the structures before and after it. Those could stop at 0.05 eV/Å, so either may be a shelf and no true minimum.", "top_above_the_reactants_eV": {"rev-vdW-DF2": 0.71, "r²SCAN+rVV10": 0.62, "optB88-vdW": 0.84, "RPBE": 0.95, "range": "0.33 eV, 42% of their mean size (0.22 eV without RPBE)"}, "reaction_energy_eV": {"rev-vdW-DF2": 0.03, "r²SCAN+rVV10": -0.06, "optB88-vdW": 0.08, "RPBE": 0.28, "range": "0.34 eV, 302% of their mean size (0.14 eV without RPBE)", "signs": "differ"}, "rates": {"about": "By transition-state theory, at kT/h over the highest in free energy of the top and the two sides, with no tunnelling, diffusion or count of equivalent paths. Where two fragments meet, a constant is per site, and is to be multiplied by both coverages. The adsorbate's atoms vibrate harmonically on a rigid slab, with imaginary modes and those under 50 cm⁻¹ raised to that, which understates the entropy of what is loosely bound.", "°C": [200, 300, 400], "forward": {"rev-vdW-DF2_zero_point_change_to_the_top_eV": -0.2, "rev-vdW-DF2_prefactor_over_the_top_at_300_°C_per_s": "5.8e+12", "log10_rate_constant_per_s": {"rev-vdW-DF2": [7.3, 8.3, 9.0], "r²SCAN+rVV10": [8.2, 9.1, 9.7], "optB88-vdW": [5.8, 7.1, 8.0], "RPBE": [4.6, 6.1, 7.2], "range": [3.6, 3.0, 2.5], "range_without_RPBE": [2.4, 2.0, 1.7]}}, "backward": {"rev-vdW-DF2_zero_point_change_to_the_top_eV": -0.03, "rev-vdW-DF2_prefactor_over_the_top_at_300_°C_per_s": "8.3e+12", "log10_rate_constant_per_s": {"rev-vdW-DF2": [6.0, 7.2, 8.1], "r²SCAN+rVV10": [6.0, 7.2, 8.1], "optB88-vdW": [5.1, 6.5, 7.5], "RPBE": [6.0, 7.3, 8.1], "range": [0.9, 0.8, 0.6], "range_without_RPBE": [0.9, 0.7, 0.6]}}}, "in_rev-vdW-DF2": {"apart": {"cyclo[CH(O)CHCHCHCHCH]*": "O to 1 Ru; C to 1 Ru (×5)", "H*": "H to 2 Ru", "cyclo[CCHCH(O)CHCHCH]*": "O to 2 Ru; C to 1 Ru (×4); C to 3 Ru"}, "along_the_path": {"before": {"eV_against_the_top_on_the_structures_mesh": -0.17, "parting_C6–H7_Å": 1.17, "bonded": "O to 1 Ru; C to 1 Ru (×3); H to 1 Ru (×2); C to 2 Ru (×2)"}, "top": {"eV_against_the_top_on_the_structures_mesh": 0.0, "parting_C6–H7_Å": 1.53, "bonded": "O to 1 Ru; C to 2 Ru (×3); H to 1 Ru (×2); C to 1 Ru (×2)"}, "after": {"eV_against_the_top_on_the_structures_mesh": -0.62, "parting_C6–H7_Å": 2.86, "bonded": "O to 1 Ru; C to 2 Ru (×2); H to 1 Ru; H to 3 Ru; C to 1 Ru (×3)"}}, "at_the_top": {"bonds_to_the_slab_Å": {"O1–Ru(s)": [1.94], "C4–Ru(s)": [2.19, 2.49], "H5–Ru(s)": [1.96], "C6–Ru(s)": [2.08, 2.25], "H7–Ru(s)": [1.68], "C8–Ru(s)": [2.42], "C10–Ru(s)": [2.32, 2.54], "C12–Ru(s)": [2.08]}, "own_bonds_Å": {"O1–C2": 1.42, "C2–C4": 1.53, "C4–H5": 1.15, "C4–C6": 1.46, "C6–C8": 1.47, "C8–C10": 1.44, "C2–C12": 1.52, "C10–C12": 1.45}, "bader_charge_e": -1.12, "bader_charges_e": {"O1": -0.96, "C2": 0.54, "C4": -0.18, "C6": -0.24, "C8": -0.12, "C10": -0.15, "C12": -0.15}, "work_function_eV": {"clean": 4.87, "with_it": 4.48}, "d_band_centre_of_the_bonded_atoms_when_clean_eV": -1.43, "largest_move_of_a_slab_atom_Å": 0.23, "wavenumbers_cm-1": "809i 113 168 194 244 314 359 375 431 456 478 535 564 574 646 705 749 786 838 879 911 930 953 997 1069 1105 1198 1217 1254 1283 1325 1355 1358 1790 2372 2813 2977 3010 3062", "structure_Å": "O1 0.00 0.00 1.40; C2 -0.62 1.24 1.72; H3 -1.10 1.07 2.71; C4 -1.73 1.66 0.75; H5 -2.66 1.04 1.01; C6 -2.04 3.07 0.54; H7 -3.47 3.35 0.99; C8 -1.20 4.14 1.09; H9 -1.71 5.04 1.45; C10 0.04 3.74 1.70; H11 0.56 4.46 2.34; C12 0.42 2.34 1.80; H13 1.24 2.12 2.49; Ru(s) 1.22 -0.28 -0.08; Ru(s) -1.29 2.10 -1.35; Ru(s) -3.38 0.53 -0.73; Ru(s) -3.72 3.28 -0.67; Ru(s) 0.69 5.08 -0.09; Ru(s) 1.19 2.41 -0.14"}}, "run_times": ["a search for a fragment's poses with the learned potential PET-MAD (93 atoms): 620 s on 16 vCPUs (AMD EPYC).", "a search for a step's saddles with the learned potential PET-MAD (93 atoms): 498 s on 16 vCPUs (AMD EPYC).", "rev-vdW-DF2 search for a saddle and its ends in our DFT code, with the learned potential PET-MAD choosing the steps, 2 runs (93 atoms): 747 to 2,670 s each on 16 vCPUs (Intel Xeon).", "rev-vdW-DF2 relaxation of a slab in our DFT code (80 atoms): 45 s on 16 vCPUs (AMD EPYC).", "rev-vdW-DF2 single point on a slab in our DFT code, with a search for lower electronic states, 3 runs (80 to 93 atoms): 31 to 646 s each on 16 vCPUs (AMD EPYC).", "r²SCAN+rVV10 single point on a slab in our DFT code, with a search for lower electronic states, 2 runs (80 to 93 atoms): 170 to 254 s each on 16 vCPUs (AMD EPYC).", "optB88-vdW single point on a slab in our DFT code, with a search for lower electronic states, 2 runs (80 to 93 atoms): 45 to 263 s each on 16 vCPUs (AMD EPYC, Intel Xeon).", "RPBE single point on a slab in our DFT code, with a search for lower electronic states, 2 runs (80 to 93 atoms): 39 to 56 s each on 16 vCPUs (AMD EPYC).", "searches for saddles and their ends with a learned potential, and not DFT (93 atoms): 18 s on one shared H100.", "rev-vdW-DF2 force constants of an adsorbate by finite differences in our DFT code, 3 runs (93 atoms): 726 to 785 s each on 16 vCPUs (AMD EPYC, Intel Xeon)."]}